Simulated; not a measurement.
{"formula": "CdZnS2", "space_group": "Pmn2_1", "property": "Pockels effect", "method": {"name": "r²SCAN perturbation theory for χ⁽²⁾, the Raman tensors, the Born charges and the vibrations at Γ, in a clamped cell at 0 K and at low optical frequency", "program": "The DFT code, with our own scripts for combining those by Veithen, Gonze and Ghosez's formula", "known_error": "In our tests on ten bulk crystals with gaps over 1.5 eV in r²SCAN, a main entry was typically 16% from the measured one and 0.6 to 1.3 times it, but three or four times off against films of AlN and GaN, and other entries were rougher."}, "notes": ["r is in Voigt's notation, with x, y and z along a, b and c. Symmetry gives the entries that aren't listed, and all change sign in the inverted crystal.", "Each largest value is over all polarisations of the light and directions of the field. The field's sense, which isn't given, is the one that makes r positive, and its parts' signs follow that.", "A field E changes the refractive index n by −n³rE/2.", "The remaining notes are on the crystal's structure and ground state.", "The gap in r²SCAN is typically 20 to 30% too narrow, by our tests."], "structure": {"cell": {"a": 3.956, "b": 6.984, "c": 6.455}, "sites": [["Cd", "2a", 0, 0.0945, 0], ["Zn", "2a", 0, 0.4223, 0.4976], ["S", "2a", 0, 0.1053, 0.608], ["S", "2a", 0, 0.4367, 0.1322]], "relaxed_in": "r²SCAN", "starting_structure": "a calculated one from the Alexandria database"}, "values": {"largest_r_pm_per_V": 2.46, "largest_n3r_pm_per_V": 31.3, "largest_n3r_over_the_permittivity_along_the_field_pm_per_V": 3.39, "of_the_largest_r": {"light_polarised": "along c", "field": "along c", "electrons_part_pm_per_V": 1.73, "ions_part_pm_per_V": 0.73, "clamped_permittivity_along_the_field": 9.24, "vibrations_that_give_most": [{"frequency_cm-1": 241, "part_pm_per_V": 0.59, "kinetic_energy": "74% on S, 13% on Zn and 13% on Cd"}]}, "r_pm_per_V": {"r33": 2.46, "r13": -1.33, "r23": -1.26, "r51": -1.22, "r42": -1.12}, "electrons_parts_pm_per_V": {"r33": 1.73, "r13": -0.76, "r23": -0.72, "r51": -0.74, "r42": -0.73}, "ions_parts_pm_per_V": {"r33": 0.73, "r13": -0.57, "r23": -0.54, "r51": -0.48, "r42": -0.39}, "refractive_indices_for_light_polarised": {"along a": 2.316, "along b": 2.347, "along c": 2.333}}, "ground_state": {"method": "r²SCAN", "program": "dft", "energy_above_hull_meV_per_atom": 21, "magnetic_order": "none"}, "notes_on_the_results": {"notes": ["The electrons' response keeps r²SCAN's own gap, which is about 2.0 eV on its k-mesh, though a mesh can miss the band edges. The cell is clamped, as above its acoustic resonances, so the part that a piezoelectric strain adds is left out.", "The product n³r is largest for about the same light and field as r.", "The ratio of n³r to the clamped permittivity along the field is largest for about the same light and field as r.", "The remaining notes are on the crystal's structure and ground state.", "Another structure of this formula, one built by analogy in space group I-42d, lies 13 meV per atom below the crystal."]}, "run_times": {"this_property": ["r²SCAN DFPT Raman tensors and χ⁽²⁾ with their ground state (8 atoms, 96 k-points, 462-point k-mesh for the density and further k-points of its own for the field's response): 3.4 min on 16 vCPUs (Intel Xeon).", "r²SCAN DFPT Γ-point phonons, permittivity and Born charges with their ground state (8 atoms, 90 k-points, further k-points of its own for the field's response): 23 s on 16 vCPUs (AMD EPYC).", "Together these used 61 vCPU-minutes."]}}